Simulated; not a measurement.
{"formula": "Lu2O3", "space_group": "P-3m1", "property": "relaxed structure and formation energy", "method": {"name": "r²SCAN", "program": "dft", "known_error": "On oxides and halides in our tests, it missed measured formation enthalpies by 0.07 eV per atom and volumes by 1% on average. Its competing phases and elements may have used any of our builds. Put on one zero, their energies agreed within 0.13 meV per atom in nine of ten, but about one magnetic run in fifty ended in another state."}, "notes": ["A learned potential took the relaxation's first steps, and DFT finished it. No distortion of lower symmetry was looked for, except any that an order of spins or orbitals brings, so the crystal may be unstable against one.", "The hull is built from a list of measured and predicted phases of these elements, in the same method. Most of those were relaxed by a learned potential and then loosely by DFT, which in a few left the potential's cell as it was.", "A label such as O1 counts that element's sites, in the structure's order.", "The formation energy is relative to hcp Lu (ferromagnetic in r²SCAN, unlike the real metal; the moments lower that metal by about 25 meV per Lu atom) and O₂ molecules.", "The relaxed crystal is itself among the listed phases, one from the Materials Project.", "The gap in r²SCAN is typically 20 to 30% too narrow, by our tests."], "values": {"formation_energy_eV_per_atom": -3.779, "energy_above_hull_meV_per_atom": 81, "cohesive_energy_eV_per_atom": 7.22, "band_gap_eV": 4.52, "gap_is_direct": true, "least_direct_gap_eV": 4.52, "density_g_per_cm3": 10.43, "volume_Å3_per_atom": 12.68, "magnetic_order": "none", "dimensions_of_bonding": 3, "is_polar": false, "nearest_neighbours_Å": {"Lu–O": 2.14}, "neighbours": {"Lu": "7 O (3 at 2.14, 1 at 2.28 and 3 at 2.51 Å)", "O1": "6 Lu at 2.51 Å", "O2": "4 Lu (3 at 2.14 and 1 at 2.28 Å)"}, "shortest_distances_of_other_pairs_Å": {"Lu–Lu": 3.53}, "lowest_mixture_of_other_formulas": [{"formula": "Lu7O12", "space_group": "R-3", "share_of_atoms": 0.95, "formation_energy_eV_per_atom": -3.431, "structure_is_by_analogy": true}, {"formula": "Lu", "share_of_atoms": 0.05}], "energy_above_that_mixture_meV_per_atom": -520}, "measured": ["Measured on Lu2O3 (cubic, Ia-3): band gap 5.8 eV.", "Measured on Lu2O3 (Ia-3): band gap 5.5 eV (optical edge).", "Measured on Lu2O3 (Ia-3): band gap 5.79 eV (optical spectra).", "Measured on Lu2O3 (Ia-3): band gap 5.5 eV.", "Measured on Lu2O3 (phase not stated): density 9.42 g/cm³ (cubic).", "Measured on Lu2O3 (Ia-3): density 9.41 g/cm³.", "Measured on Lu2O3 (Ia-3): formation enthalpy -1878 kJ/mol (298 K).", "Measured on Lu2O3 (Ia-3): formation enthalpy -1878 kJ/mol, or -3.893 eV/atom (powder, 298 K, combustion calorimetry).", "Measured on Lu2O3 (Ia-3): formation enthalpy -3.891 eV/atom (powder, 298.15 K, assessed combustion calorimetry).", "Measured on Lu2O3 (I213): volume 13.94 Å³/atom (diffraction).", "Measured on Lu2O3 (I213): volume 14.02 Å³/atom (diffraction)."], "structure": {"cell": {"a": 3.566, "c": 5.756}, "sites": [["Lu", "2d", "1/3", "2/3", 0.2494], ["O", "1a", 0, 0, 0], ["O", "2d", "1/3", "2/3", 0.6461]], "relaxed_in": "r²SCAN", "before_relaxation": {"source": "a calculated one from the Materials Project", "space_group": "P-3m1", "cell": {"a": 3.532, "c": 5.699}, "sites": [["Lu", "2d", "1/3", "2/3", 0.2501], ["O", "1a", 0, 0, 0], ["O", "2d", "1/3", "2/3", 0.6464]]}}, "notes_on_the_results": {"notes": ["Through its 7 O, Lu shares edges with 12 Lu, and corners with 3 Lu.", "The crystal lies 81 meV per atom above another structure of this formula, a measured one (COD 1537844) in space group Ia-3. That structure has a formation energy of −3.860 eV per atom and 13.9 Å³ per atom, and is listed with 40 atoms in its primitive cell. On its own mesh of k-points, that structure's gap is 4.1 eV in r²SCAN.", "No moments survive from a start with parallel spins.", "The band gap is direct, at Γ."]}, "run_times": {"relaxation_and_ground_state": ["The learned potential PET-MAD, first guess at the structure, which DFT may not use (5 atoms): 14 s on 4 vCPUs (AMD EPYC).", "r²SCAN single point, 2 runs (5 atoms): 6 s (756 k-points) and 7 s (196 k-points, spin-polarised) on 4 vCPUs (AMD EPYC).", "r²SCAN relaxation (5 atoms, 196 k-points, 5 steps): 5 s on 4 vCPUs (AMD EPYC).", "r²SCAN single point with band energies, 2 runs (5 atoms, 196 k-points): 6 s (bands at 3 k-points) and 8 s (bands at 117 k-points) on 4 vCPUs (AMD EPYC).", "Together these used 3.1 vCPU-minutes."]}}